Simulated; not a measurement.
{"material": "amorphous Ti₄₉Nb₃₀Si₁₄W₇ oxide", "family": "optical oxide films and glasses", "design": {"base": "Ti", "second": "W", "second_percent": 7, "third": "Si", "third_percent": 14, "fourth": "Nb", "fourth_percent": 30}, "nominal_atomic_percent": {"Nb": 9.32, "O": 68.94, "Si": 4.35, "Ti": 15.22, "W": 2.17}, "method": "One cell of this glass, which learned potentials quenched from the melt and DFT then relaxed. One cell's values scatter about the glass's. Springs kept the hot anions from pairing. So fast a quench leaves more disorder than a real glass has, and the composition may really crystallise or unmix. VASP then calculated the cells in r²SCAN+rVV10 at one k-point, without spin. A cell counts as relaxed if no force is over 0.15 eV/Å. A learned potential proposes how the ions follow a strain or a field, and directions in which it slides are pinned. That can leave one cell's modulus a fifth too high. The moduli are Voigt's averages, an upper bound. Neighbours are counted within 1.32 times the cation's usual distance to its three nearest anions, and their means are over the cations. The mean bond length averages each kind of bond's median. The formation energy is from the elements' crystals and molecules, whose runs had their own cutoff and k-meshes, with no correction. The electrons' responses are plain r²SCAN's. The spectrum is of independent electrons on a finer mesh, with the empty bands raised by HSE06's shift. Tauc's line is fitted where α is 30,000 to 200,000 per cm, and no gap is given where it ends well below the cells' lowest transitions. The index is at 633 nm, from ε∞ in a finite field, with that spectrum's dispersion.", "check_against_measurements": {"summary": "Against measurements on dense films and bulk glasses of oxides and oxynitrides, this method's mean error, and its root-mean-square error in a change, were: density 1% low and 5% (45 cases); Young's modulus 18% low and 21% (29 cases); index 1% high and 3% (34 cases); dielectric constant κ 3% low and 37% (76 cases); Tauc gap 13% low and 23% (31 cases, and 1 with no value). Over amorphous materials of all sorts, they were 1% high and 2% for 50 bond lengths, and 1% high and 13% for 53 coordination numbers. No formation energy or thermal conductivity was compared.", "properties": {"density": {"bar": "met", "least_change_taken_as_resolved": "12%"}, "Young's modulus": {"bar": "missed, with an error in a change of 21% (23% among films), against a bar of 11% and 64% for predicting no change", "least_change_taken_as_resolved": "26%"}, "refractive index": {"bar": "missed, with an error in a change of 4.1% among films, against a bar of 3.5% and 19% for predicting no change", "least_change_taken_as_resolved": "7%"}, "dielectric constant κ": {"bar": "missed, with an error in a change of 37% (45% among films), against a bar of 15% and 90% for predicting no change", "least_change_taken_as_resolved": "57%"}, "Tauc gap": {"bar": "missed, with an error in a change of 23%, against a bar of 9% and 39% for predicting no change", "least_change_taken_as_resolved": "26%"}, "mean bond length": {"bar": "missed, with an error in a change of 2.7% among films, against a bar of 2% and 22% for predicting no change", "least_change_taken_as_resolved": "4%"}, "mean coordination number": {"bar": "missed, with an error in a change of 13% (15% among films), against a bar of 10% and 69% for predicting no change", "least_change_taken_as_resolved": "17%"}}}, "atoms_in_the_cell": {"Nb": 8, "O": 66, "Si": 5, "Ti": 15, "W": 2}, "density_g_per_cm3": 3.803, "youngs_modulus_gpa": 71.99, "mean_coordination": 5.233, "mean_bond_length_angstrom": 1.883, "formation_energy_ev_per_atom": -2.968, "static_dielectric_constant": 19.714, "refractive_index": 2.085, "tauc_gap_ev": 4.069, "bulk_modulus_gpa": 50.718, "shear_modulus_gpa": 28.49, "electronic_dielectric_constant": 4.121, "hse06_gap_between_levels_at_gamma_ev": 4.232, "failures": [], "structure_from_the_learned_potential": {"cubic_cell_side_angstrom": 10.959, "positions_angstrom": {"Nb": [[10.082, 1.391, 1.146], [0.986, 5.966, 10.166], [8.173, 7.023, 10.743], [7.395, 6.997, 5.702], [2.376, 7.751, 4.229], [9.852, 4.117, 9.029], [2.368, 4.777, 6.135], [10.206, 8.383, 4.85]], "O": [[7.44, 9.893, 8.381], [1.08, 8.883, 5.524], [2.606, 9.397, 3.18], [5.456, 3.056, 4.463], [3.164, 4.432, 7.773], [0.232, 9.997, 0.965], [0.538, 4.758, 5.859], [7.227, 4.087, 2.601], [2.927, 6.489, 3.09], [4.245, 4.021, 2.298], [6.842, 9.535, 2.544], [10.918, 1.934, 5.584], [0.965, 0.303, 7.499], [9.783, 8.871, 3.031], [10.696, 9.83, 9.312], [3.623, 1.658, 3.062], [8.218, 3.375, 9.628], [9.064, 0.873, 7.419], [3.391, 8.741, 7.703], [6.047, 8.095, 6.819], [2.263, 9.497, 10.115], [7.605, 2.35, 6.039], [2.727, 6.507, 5.815], [7.212, 1.462, 3.312], [2.617, 6.386, 9.43], [9.073, 4.36, 7.313], [4.173, 8.343, 4.968], [7.813, 7.191, 8.926], [2.958, 10.63, 5.716], [4.399, 4.953, 10.923], [7.156, 5.199, 0.305], [5.087, 9.308, 9.635], [0.569, 6.971, 4.165], [6.729, 7.619, 4.199], [5.015, 6.898, 8.925], [10.134, 10.269, 5.305], [8.893, 8.157, 6.223], [5.765, 4.102, 8.776], [10.101, 1.309, 3.122], [3.059, 3.713, 4.749], [6.959, 5.165, 5.552], [10.923, 5.751, 8.615], [5.379, 6.259, 2.124], [8.148, 6.706, 2.024], [9.175, 8.489, 0.393], [3.609, 7.6, 0.574], [9.495, 5.593, 10.805], [10.3, 5.208, 2.407], [9.537, 3.191, 1.196], [9.21, 3.75, 4.689], [10.144, 1.245, 10.244], [7.472, 10.543, 5.409], [0.55, 7.685, 10.753], [6.557, 7.858, 0.33], [6.086, 2.774, 0.082], [5.39, 10.731, 6.975], [8.867, 10.861, 1.416], [9.175, 6.431, 4.662], [0.443, 4.032, 10.408], [1.433, 0.795, 4.11], [6.607, 1.576, 8.644], [10.619, 2.632, 8.148], [1.803, 5.273, 1.041], [0.717, 3.462, 3.434], [0.914, 2.092, 1.266], [5.016, 10.789, 4.243]], "Si": [[6.651, 2.943, 9.5], [4.085, 3.112, 3.617], [0.282, 1.995, 3.99], [9.705, 9.493, 1.539], [0.709, 9.293, 10.481]], "Ti": [[9.407, 2.74, 6.48], [0.574, 3.893, 1.471], [3.142, 0.067, 3.811], [0.812, 10.826, 5.798], [6.387, 8.4, 8.666], [7.214, 0.401, 7.4], [5.824, 4.217, 1.162], [4.371, 5.236, 9.073], [3.636, 8.299, 9.788], [8.596, 4.846, 1.615], [6.593, 7.597, 2.189], [10.457, 0.556, 8.578], [10.418, 5.138, 4.304], [3.624, 6.049, 1.395], [7.187, 3.509, 4.657]], "W": [[6.766, 10.822, 3.817], [4.273, 9.46, 6.393]]}}, "structure_relaxed_by_dft": {"cubic_cell_side_angstrom": 10.973, "positions_angstrom": {"Nb": [[10.104, 1.393, 1.147], [0.984, 5.983, 10.181], [8.152, 7.036, 10.762], [7.412, 6.975, 5.702], [2.37, 7.768, 4.255], [9.86, 4.12, 9.032], [2.36, 4.775, 6.163], [10.211, 8.384, 4.866]], "O": [[7.462, 9.91, 8.376], [1.078, 8.852, 5.564], [2.563, 9.408, 3.206], [5.462, 3.061, 4.454], [3.152, 4.444, 7.809], [0.232, 9.999, 0.958], [0.525, 4.753, 5.875], [7.233, 4.092, 2.582], [2.883, 6.511, 3.082], [4.248, 4.046, 2.303], [6.94, 9.542, 2.551], [10.899, 1.95, 5.598], [0.975, 0.317, 7.505], [9.806, 8.876, 3.039], [10.697, 9.837, 9.31], [3.612, 1.672, 3.083], [8.229, 3.374, 9.641], [9.067, 0.881, 7.434], [3.391, 8.712, 7.693], [6.03, 8.132, 6.81], [2.257, 9.495, 10.111], [7.612, 2.347, 6.023], [2.728, 6.502, 5.824], [7.248, 1.481, 3.327], [2.605, 6.424, 9.434], [9.071, 4.377, 7.312], [4.188, 8.325, 4.941], [7.803, 7.216, 8.94], [2.988, 10.607, 5.701], [4.412, 4.982, 10.937], [7.152, 5.231, 0.311], [5.089, 9.323, 9.647], [0.547, 6.95, 4.209], [6.729, 7.635, 4.22], [5.026, 6.916, 8.936], [10.185, 10.272, 5.302], [8.896, 8.162, 6.232], [5.781, 4.127, 8.784], [10.161, 1.284, 3.113], [3.053, 3.737, 4.753], [6.961, 5.158, 5.509], [10.927, 5.754, 8.631], [5.385, 6.268, 2.137], [8.155, 6.714, 2.05], [9.167, 8.493, 0.408], [3.632, 7.616, 0.575], [9.493, 5.608, 10.848], [10.322, 5.228, 2.401], [9.539, 3.193, 1.22], [9.207, 3.764, 4.684], [10.211, 1.249, 10.255], [7.491, 10.559, 5.425], [0.522, 7.694, 10.768], [6.559, 7.872, 0.36], [6.093, 2.794, 0.078], [5.394, 10.735, 6.974], [8.894, 10.883, 1.406], [9.159, 6.426, 4.665], [0.415, 4.049, 10.425], [1.459, 0.815, 4.17], [6.608, 1.589, 8.641], [10.626, 2.647, 8.146], [1.814, 5.277, 1.009], [0.696, 3.477, 3.448], [0.924, 2.121, 1.267], [5.039, 10.769, 4.211]], "Si": [[6.654, 2.953, 9.508], [4.08, 3.132, 3.626], [0.293, 1.998, 4.017], [9.717, 9.499, 1.544], [0.7, 9.298, 10.482]], "Ti": [[9.403, 2.754, 6.481], [0.578, 3.904, 1.473], [3.167, 0.064, 3.822], [0.864, 10.799, 5.813], [6.387, 8.434, 8.663], [7.218, 0.405, 7.399], [5.842, 4.226, 1.17], [4.377, 5.25, 9.087], [3.64, 8.303, 9.809], [8.632, 4.867, 1.611], [6.611, 7.604, 2.226], [10.472, 0.559, 8.58], [10.441, 5.157, 4.32], [3.632, 6.062, 1.417], [7.208, 3.492, 4.623]], "W": [[6.803, 10.838, 3.819], [4.32, 9.416, 6.399]]}}, "run_times": ["melt and quench on the learned potential PET-MAD-S 1.6 (with VASP's single points, to correct its pressure), 6 runs (96 to 103 atoms): 6,608 to 9,292 s each on 4 vCPUs (AMD EPYC).", "r²SCAN+rVV10 relaxation in VASP, 6 runs (96 to 103 atoms): 449 to 1,200 s each on 16 vCPUs (AMD EPYC, Intel Xeon).", "r²SCAN response to a field in VASP, 4 runs (96 to 100 atoms): 1,950 to 4,177 s each on 16 vCPUs (AMD EPYC, Intel Xeon).", "r²SCAN response to a field in VASP (again, by damped steps, as the Born charges had missed their sum rule), 3 runs (96 to 100 atoms): 2,463 to 6,486 s each on 16 vCPUs (AMD EPYC, Intel Xeon).", "r²SCAN+rVV10 force constants in VASP, 4 runs (96 to 100 atoms): 755 to 1,253 s each on 16 vCPUs (AMD EPYC, Intel Xeon).", "r²SCAN+rVV10 elastic constants in VASP, 6 runs (96 to 103 atoms): 1,020 to 2,108 s each on 16 vCPUs (AMD EPYC).", "HSE06 levels in VASP, 4 runs (96 to 100 atoms): 176 to 1,144 s each on 16 vCPUs (AMD EPYC, Intel Xeon).", "r²SCAN optical spectrum in VASP, 4 runs (96 to 100 atoms): 500 to 1,302 s each on 16 vCPUs (AMD EPYC, Intel Xeon)."]}